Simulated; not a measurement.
{"formula": "Ba2TeF2", "space_group": "I4/mmm", "property": "electronic permittivity and Born charges", "method": {"name": "HSE06 perturbation theory, with the ions held, on the structure from r²SCAN+rVV10", "program": "dft", "known_error": "In our tests of HSE06 on 19 crystals without moments, the electronic permittivity was typically 2% from the measured one, and at worst 35% too low."}, "notes": ["Those differ slightly, which adds to the error of any difference between the runs, and can by itself fail a check.", "The indices and the reflectance, at normal incidence, hold well below the gap and above the vibrations, and the polarisability is by Clausius and Mossotti's relation. A single permittivity is a mean over directions, and the single index and the reflectance follow from the mean electronic permittivity. The principal indices are listed lowest first, and the birefringence is their spread.", "Tensors have x along a and y in the plane of a and b, and a Born tensor is that of the atom at its site's listed position, with a row for each direction of the field.", "The structure's stability wasn't tested in HSE06.", "The values leave out spin–orbit coupling.", "The remaining notes are on the crystal's structure and ground state.", "The gap in r²SCAN+rVV10 is typically 20 to 30% too narrow, by our tests.", "With spin–orbit coupling a gap in r²SCAN+rVV10 is usually too narrow, so it needn't be nearer the real one than the gap without."], "caution": "Some of these results are doubtful; see the notes after them.", "values": {"electronic_permittivity": 4.08, "refractive_index": 2.02, "principal_refractive_indices": [1.882, 2.086, 2.086], "birefringence": 0.204, "reflectance_below_the_gap": 0.114, "electronic_polarisability_Å3_per_formula_unit": 16.0, "electronic_permittivity_tensor": [[4.35, 0, 0], [0, 4.35, 0], [0, 0, 3.54]], "born_charges_e": [{"site": "Ba", "mean": 2.72, "tensor": [[2.68, 0, 0], [0, 2.68, 0], [0, 0, 2.78]]}, {"site": "Te", "mean": -2.22, "tensor": [[-2.51, 0, 0], [0, -2.51, 0], [0, 0, -1.63]]}, {"site": "F", "mean": -1.61, "tensor": [[-1.43, 0, 0], [0, -1.43, 0], [0, 0, -1.97]]}]}, "structure": {"cell": {"a": 4.364, "c": 13.847}, "sites": [["Ba", "4e", 0, 0, 0.3568], ["Te", "2a", 0, 0, 0], ["F", "4d", 0, 0.5, 0.25]], "relaxed_in": "r²SCAN+rVV10", "starting_structure": "a calculated one from the Alexandria database"}, "ground_state": {"method": "r²SCAN+rVV10", "program": "dft", "energy_above_hull_meV_per_atom": 0, "magnetic_order": "none"}, "notes_on_the_results": {"notes": ["The field's k-mesh was a little too coarse. So HSE06's response is corrected by two thirds of the change that r²SCAN shows from that mesh to a converged one, since HSE06's electronic permittivity changed by about that share in our tests. Uncorrected, the mean electronic permittivity is 4.01."]}, "run_times": {"this_property": ["HSE06 single point (5 atoms, 32 k-points): 7 s on 16 vCPUs (AMD EPYC).", "HSE06 DFPT permittivity and Born charges with their ground state (5 atoms, 32 k-points): 2.6 min on 16 vCPUs (Intel Xeon).", "r²SCAN DFPT permittivity and Born charges with their ground state (5 atoms, 32 k-points): 22 s on 4 vCPUs (Intel Xeon).", "r²SCAN DFPT permittivity and Born charges with their ground state (5 atoms, 147 k-points, further k-points of its own for the field's response): 33 s on 4 vCPUs (AMD EPYC).", "Together these used 47 vCPU-minutes."]}}